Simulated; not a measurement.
{"formula": "KNbSi2O7", "space_group": "P4bm", "property": "Pockels effect", "method": {"name": "r²SCAN perturbation theory for χ⁽²⁾, the Raman tensors, the Born charges and the vibrations at Γ, in a clamped cell at 0 K and at low optical frequency", "program": "The DFT code, with our own scripts for combining those by Veithen, Gonze and Ghosez's formula", "known_error": "In our tests on ten bulk crystals with gaps over 1.5 eV in r²SCAN, a main entry was typically 16% from the measured one and 0.6 to 1.3 times it, but three or four times off against films of AlN and GaN, and other entries were rougher."}, "notes": ["r is in Voigt's notation, with x, y and z along a, b and c. Symmetry gives the entries that aren't listed, and all change sign in the inverted crystal.", "Each largest value is over all polarisations of the light and directions of the field. The field's sense, which isn't given, is the one that makes r positive, and its parts' signs follow that.", "A field E changes the refractive index n by −n³rE/2.", "The remaining notes are on the crystal's structure and ground state.", "In a wide-gap oxide of Ti, V, Nb, Ta, Mo or W, the gap in r²SCAN is typically 0 to 15% below the measured edge of absorption, by our tests."], "values": {"largest_r_pm_per_V": 10.9, "largest_n3r_pm_per_V": 57.3, "largest_n3r_over_the_permittivity_along_the_field_pm_per_V": 8.22, "of_the_largest_r": {"light_polarised": "along c", "field": "along c", "electrons_part_pm_per_V": 2.73, "ions_part_pm_per_V": 8.17, "clamped_permittivity_along_the_field": 6.98, "vibrations_that_give_most": [{"frequency_cm-1": 713, "part_pm_per_V": 4.82, "kinetic_energy": "87% on O"}, {"frequency_cm-1": 199, "part_pm_per_V": 2.08, "kinetic_energy": "40% on Nb, 33% on O and 23% on Si"}]}, "r_pm_per_V": {"r33": -10.9, "r51": -3.25, "r13": -2.02}, "electrons_parts_pm_per_V": {"r33": -2.73, "r51": -0.84, "r13": -0.85}, "ions_parts_pm_per_V": {"r33": -8.17, "r51": -2.41, "r13": -1.18}, "refractive_indices_for_light_polarised": {"across c": 1.731, "along c": 1.739}}, "structure": {"cell": {"a": 8.78, "c": 8.119}, "sites": [["K", "4c", 0.1787, 0.6787, 0], ["Nb", "2a", 0, 0, 0.2254], ["Nb", "2a", 0, 0, 0.7291], ["Si", "4c", 0.3765, 0.8765, 0.3087], ["Si", "4c", 0.3763, 0.8763, 0.7025], ["O", "2a", 0, 0, 0.0058], ["O", "2a", 0, 0, 0.5096], ["O", "2b", 0.5, 0, 0.2362], ["O", "2b", 0.5, 0, 0.7749], ["O", "4c", 0.3814, 0.8814, 0.5056], ["O", "8d", 0.0767, 0.212, 0.2392], ["O", "8d", 0.0762, 0.2114, 0.7715]], "relaxed_in": "r²SCAN", "starting_structure": "a measured one from the Crystallography Open Database"}, "ground_state": {"method": "r²SCAN", "program": "dft", "energy_above_hull_meV_per_atom": 0, "magnetic_order": "none"}, "notes_on_the_results": {"notes": ["The electrons' response keeps r²SCAN's own gap, which is about 4.1 eV on its k-mesh, though a mesh can miss the band edges. The cell is clamped, as above its acoustic resonances, so the part that a piezoelectric strain adds is left out.", "The product n³r is largest for about the same light and field as r.", "The ratio of n³r to the clamped permittivity along the field is largest for about the same light and field as r."]}, "run_times": {"this_property": ["r²SCAN DFPT Raman tensors and χ⁽²⁾ with their ground state (44 atoms, 2×2×2 k-mesh, 4×4×4 k-mesh for the density and further k-points of its own for the field's response): 7.5 min on 16 vCPUs (Intel Xeon).", "r²SCAN DFPT Γ-point phonons, permittivity and Born charges with their ground state (44 atoms, 3×3×3 k-mesh, further k-points of its own for the field's response): 4.0 min on 16 vCPUs (Intel Xeon).", "Together these used 3.1 vCPU-hours."]}}